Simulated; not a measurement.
{"formula": "Ca3Ga2N4", "space_group": "C2/c", "property": "Seebeck coefficient against doping and temperature", "of": {"carriers": "holes"}, "method": {"name": "Boltzmann equation at a constant relaxation time, on HSE06's bands with spin–orbit coupling, as our own script fitted them to its levels and r²SCAN's", "program": "The DFT code and BoltzTraP2 26.3.1"}, "notes": ["BoltzTraP2 interpolated the bands from 197 k-points that symmetry leaves distinct, and misses further points near the edges by about 3 meV.", "Each mass is that of one parabolic band with as many holes and the same conductivity or Seebeck coefficient.", "The values without an axis are for grains of all orientations side by side. In so low a symmetry the axes are the conductivity's principal ones, which are found anew at each doping and temperature.", "While one sign of carrier conducts, the coefficient depends on how the relaxation time changes with energy, and not on its length. The second set of values has scattering in proportion to the density of states, which in doped crystals missed measurements by more, nearly always falling short, and sometimes had the wrong sign.", "Doping only moves the Fermi level in the static crystal's bands, which is crude at 10²¹ per cm³. Phonon drag and polarons are left out, and whether the crystal can be so doped or so heated isn't calculated.", "The remaining notes are on the crystal's structure and ground state.", "The gap in r²SCAN is typically 20 to 30% too narrow, by our tests."], "caution": "Some of these results are doubtful; see the notes after them.", "values": {"net_doping_per_cm3": [1e+18, 1e+19, 1e+20, 1e+21], "seebeck_coefficient_microvolt_per_K": {"300 K": [475, 281, 116, 48], "600 K": [584, 387, 204, 95], "900 K": [663, 465, 276, 134]}, "seebeck_coefficient_with_scattering_by_density_of_states_microvolt_per_K": {"300 K": [410, 218, 63, -10], "600 K": [506, 310, 127, 5], "900 K": [569, 372, 181, 31]}, "seebeck_coefficient_by_axis_microvolt_per_K": {"best conducting": {"300 K": [470, 276, 109, 35], "600 K": [569, 372, 188, 76], "900 K": [641, 444, 254, 114]}, "second": {"300 K": [483, 289, 127, 61], "600 K": [606, 410, 228, 113], "900 K": [691, 493, 304, 154]}, "third": {"300 K": [491, 297, 133, 63], "600 K": [612, 416, 232, 114], "900 K": [695, 498, 307, 153]}}, "conductivity_over_relaxation_time_1e18_per_ohm_m_s": {"300 K": [0.038, 0.37, 3.2, 19], "600 K": [0.03, 0.29, 2.7, 18], "900 K": [0.023, 0.23, 2.2, 16]}, "conductivity_over_relaxation_time_by_axis_1e18_per_ohm_m_s": {"best conducting": {"300 K": [0.078, 0.76, 6.4, 29], "600 K": [0.057, 0.56, 5.0, 27], "900 K": [0.041, 0.41, 3.8, 24]}, "second": {"300 K": [0.019, 0.18, 1.7, 14], "600 K": [0.017, 0.16, 1.6, 14], "900 K": [0.015, 0.15, 1.4, 13]}, "third": {"300 K": [0.017, 0.17, 1.6, 14], "600 K": [0.016, 0.16, 1.5, 14], "900 K": [0.014, 0.14, 1.4, 13]}}, "fermi_level_below_the_valence_band_top_eV": {"300 K": [-0.08, -0.02, 0.07, 0.27], "600 K": [-0.22, -0.1, 0.03, 0.24], "900 K": [-0.4, -0.22, -0.03, 0.21]}, "conductivity_mass_in_electron_masses": {"300 K": [0.75, 0.76, 0.87, 1.5], "600 K": [0.95, 0.96, 1.0, 1.5], "900 K": [1.2, 1.2, 1.3, 1.7]}, "seebeck_mass_in_electron_masses": {"300 K": [0.87, 0.87, 0.93, 1.6], "600 K": [1.0, 1.0, 1.1, 1.7], "900 K": [1.2, 1.2, 1.3, 1.7]}, "highest_power_factor_over_relaxation_time_1e10_W_per_m_K2_s": {"300 K": 4.4, "600 K": 16, "900 K": 30}, "doping_at_that_power_factor_per_cm3": {"300 K": 7e+19, "600 K": 1e+21, "900 K": 1e+21}, "seebeck_coefficient_at_that_power_factor_microvolt_per_K": {"300 K": 139, "600 K": 95, "900 K": 134}, "with_a_coefficient_of_at_least_100_microvolt_per_K": {"highest_power_factor_over_relaxation_time_1e10_W_per_m_K2_s": {"600 K": 15}, "doping_at_that_power_factor_per_cm3": {"600 K": 8e+20}, "seebeck_coefficient_at_that_power_factor_microvolt_per_K": {"600 K": 101}}, "gap_of_these_bands_eV": 3.18}, "structure": {"cell": {"a": 10.628, "b": 8.321, "c": 5.553, "beta": 91.19}, "sites": [["Ca", "4e", 0, 0.1016, 0.25], ["Ca", "8f", 0.1163, 0.3647, 0.5449], ["Ga", "8f", 0.203, 0.1192, 0.9054], ["N", "8f", 0.1178, 0.325, 0.0185], ["N", "8f", 0.158, 0.0812, 0.568]], "relaxed_in": "r²SCAN", "starting_structure": "a measured one from the Crystallography Open Database"}, "ground_state": {"method": "r²SCAN", "program": "dft", "energy_above_hull_meV_per_atom": 0, "magnetic_order": "none"}, "notes_on_the_results": {"notes": ["The bands are r²SCAN's, corrected by a fit to HSE06's own levels at 39 k-points. Near the edges the fit misses a point that is left out of it by about 2 meV, on average.", "The bands have a gap of 3.18 eV, against a gap of 2.56 eV in r²SCAN with spin–orbit coupling.", "Within 0.3 eV of their top, the valence bands have maxima at Γ (one valley) and at Γ (one valley, 0.29 eV lower).", "The highest power factor is sought among the dopings of 10¹⁷ to 10²¹ per cm³ that give the coefficient the carriers' own sign, and leave the Fermi level within 0.5 eV of the gap. At 600 and 900 K it is still rising at one of those limits. At 600 K its coefficient is under 100 μV/K in size, so the carriers' own conduction of heat would leave a poor thermoelectric."], "on_the_method": {"known_error": "In our only tests with gaps over 1 eV in r²SCAN, on three oxides and TiCoSb, whose gaps reach 2.2 eV, it fell short of all 14 measured coefficients, typically by a third."}}, "run_times": {"this_property": ["r²SCAN+SOC single point with band energies, 5 runs (18 atoms, 36 k-points): from 11 s (bands at 4 k-points) to 46 s (bands at 94 k-points) on 16 vCPUs (AMD EPYC), summing to 2.5 min.", "Gaussian-process model of a hybrid's correction to the bands, 3 runs: 1 to 2 s each on 4 vCPUs, summing to 4 s.", "HSE06+SOC single point with band energies, 2 runs (18 atoms, 16 k-points, light settings): 2.5 min (bands at 12 k-points) and 4.5 min (bands at 18 k-points) on 16 vCPUs (AMD EPYC).", "BoltzTraP2, band interpolation and Boltzmann transport (18 atoms, 11 bands, 197 irreducible k-points): 6 s on 4 vCPUs (AMD EPYC).", "BoltzTraP2, band interpolation and search for valleys (18 atoms, 11 bands, 197 irreducible k-points): 3 s on 4 vCPUs (AMD EPYC).", "Together these used 2.5 vCPU-hours."]}}